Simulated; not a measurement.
{"formula": "NaLiAlTi(PO4)3", "space_group": "C2", "property": "relaxed structure and formation energy", "method": {"name": "r²SCAN", "program": "dft", "known_error": "On oxides and halides in our tests, it missed measured formation enthalpies by 0.07 eV per atom and volumes by 1% on average. Its competing phases and elements may have used any of our builds. Put on one zero, their energies agreed within 0.13 meV per atom in nine of ten, but about one magnetic run in fifty ended in another state."}, "notes": ["A learned potential took the relaxation's first steps, and DFT finished it. No distortion of lower symmetry was looked for, except any that an order of spins or orbitals brings, so the crystal may be unstable against one.", "The hull is built from a list of measured and predicted phases of these elements, in the same method. Most of those were relaxed by a learned potential and then loosely by DFT, which in a few left the potential's cell as it was.", "In our tests the cohesive energies of 22 transition metals missed by 0.4 eV per atom on average, and a compound carries its elements' errors in proportion.", "A label such as P1 counts that element's sites, in the structure's order.", "Our list of phases has no other structure of this formula, so none was compared.", "In a wide-gap oxide of Ti, V, Nb, Ta, Mo or W, the gap in r²SCAN is typically 0 to 15% below the measured edge of absorption, by our tests."], "structure": {"cell": {"a": 14.51, "b": 8.448, "c": 8.712, "beta": 124.03}, "sites": [["Na", "4c", 0.26, -0.0221, 0.2615], ["Li", "4c", 0.2054, 0.3086, 0.0797], ["Al", "4c", 0.1046, 0.0333, 0.8068], ["Ti", "4c", 0.1109, 0.5382, 0.3191], ["P", "2a", 0, 0.2497, 0], ["P", "2b", 0, 0.3064, 0.5], ["P", "4c", 0.1432, 0.8881, 0.5116], ["P", "4c", 0.1462, 0.6862, 0.0045], ["O", "4c", 0.0351, 0.9571, 0.3569], ["O", "4c", 0.0384, 0.6067, 0.8511], ["O", "4c", 0.0667, 0.4145, 0.453], ["O", "4c", 0.0673, 0.1518, 0.9493], ["O", "4c", 0.086, 0.212, 0.6689], ["O", "4c", 0.0896, 0.3553, 0.1589], ["O", "4c", 0.1462, 0.7065, 0.4917], ["O", "4c", 0.1464, 0.8642, 0.9766], ["O", "4c", 0.1625, 0.6615, 0.1927], ["O", "4c", 0.1678, 0.9138, 0.7055], ["O", "4c", 0.2382, 0.9608, 0.5044], ["O", "4c", 0.2421, 0.6116, 0.0006]], "relaxed_in": "r²SCAN", "before_relaxation": {"source": "a calculated one from the Alexandria database", "space_group": "C2", "cell": {"a": 14.734, "b": 8.536, "c": 8.81, "beta": 124.45}, "sites": [["Na", "4c", 0.2471, 0, 0.2536], ["Li", "4c", 0.21, 0.3202, 0.0616], ["Al", "4c", 0.1032, 0.0336, 0.8064], ["Ti", "4c", 0.1096, 0.5363, 0.3211], ["P", "2a", 0, 0.2464, 0], ["P", "2b", 0, 0.3104, 0.5], ["P", "4c", 0.143, 0.8892, 0.51], ["P", "4c", 0.1458, 0.6836, 0.0041], ["O", "4c", 0.0359, 0.9563, 0.3498], ["O", "4c", 0.0393, 0.6076, 0.8431], ["O", "4c", 0.0729, 0.4187, 0.4685], ["O", "4c", 0.0747, 0.148, 0.9659], ["O", "4c", 0.0798, 0.2155, 0.6734], ["O", "4c", 0.0829, 0.3516, 0.1657], ["O", "4c", 0.1485, 0.7086, 0.4924], ["O", "4c", 0.1511, 0.8611, 0.9783], ["O", "4c", 0.1566, 0.6579, 0.1866], ["O", "4c", 0.1641, 0.916, 0.7009], ["O", "4c", 0.2383, 0.9633, 0.5069], ["O", "4c", 0.2424, 0.6066, 0.0058]]}}, "values": {"formation_energy_eV_per_atom": -2.743, "energy_above_hull_meV_per_atom": 14, "cohesive_energy_eV_per_atom": 5.65, "band_gap_eV": 3.12, "gap_is_direct": false, "least_direct_gap_eV": 3.18, "density_g_per_cm3": 2.92, "volume_Å3_per_atom": 11.65, "magnetic_order": "none", "dimensions_of_bonding": 3, "is_polar": true, "nearest_neighbours_Å": {"P–O": 1.5, "Al–O": 1.82, "Ti–O": 1.91, "Li–O": 1.96, "Na–O": 2.28}, "neighbours": {"Na": "8 O at 2.28 to 2.98 Å", "Li": "6 O (4 at 1.96 to 2.18 and 2 at 2.50 to 2.78 Å) [1 more O at 3.09 Å]", "Al": "6 O at 1.82 to 2.01 Å [AlO₆ octahedron, uneven bonds, angles 82 to 96°]", "Ti": "6 O at 1.91 to 1.99 Å [TiO₆ octahedron, angles 87 to 94°]", "P1, P2, P3 and P4": "4 O at 1.50 to 1.55 Å", "O1": "1 P at 1.50 Å and 1 Al at 1.82 Å (P–O–Al 170°)", "O2": "1 P at 1.53 Å and 1 Ti at 1.91 Å (P–O–Ti 167°)", "O3 and O7": "1 P at 1.54 to 1.55 Å, 1 Ti at 1.92 Å (P–O–Ti 144 to 162°) and 1 Na at 2.41 to 2.63 Å", "O4": "1 P at 1.52 Å, 1 Al at 1.89 Å (P–O–Al 160°), 1 Li at 2.12 Å and 1 Na at 2.98 Å", "O5": "1 P at 1.52 Å, 1 Al at 1.85 Å (P–O–Al 143°) and 1 Na at 2.98 Å", "O6": "1 P at 1.55 Å, 1 Ti at 1.99 Å and 1 Li at 2.18 Å", "O8": "1 P at 1.52 Å, 1 Al at 1.90 Å (P–O–Al 147°), 1 Na at 2.28 Å and 1 Li at 2.50 Å", "O9": "1 P at 1.53 Å, 1 Ti at 1.94 Å (P–O–Ti 143°) and 1 Na at 2.92 Å", "O10": "1 P at 1.53 Å, 1 Al at 1.88 Å and 1 Li at 1.96 Å", "O11": "1 P at 1.54 Å, 1 Ti at 1.95 Å (P–O–Ti 137°) and 1 Na at 2.31 Å", "O12": "1 P at 1.55 Å, 1 Al at 2.01 Å, 2 Li at 2.10 and 2.78 Å and 1 Na at 2.53 Å"}, "shortest_distances_of_other_pairs_Å": {"Li–P": 2.7, "Li–Al": 3.02, "Na–Ti": 3.08, "Na–Li": 3.09, "Na–P": 3.11, "Na–Al": 3.32, "Li–Ti": 3.63}, "lowest_mixture_of_other_formulas": [{"formula": "NaTi2(PO4)3", "space_group": "R-3c", "share_of_atoms": 0.474, "formation_energy_eV_per_atom": -2.778, "structure_is_from": "the Materials Project"}, {"formula": "Na3Al3(PO4)4", "space_group": "C2/c", "share_of_atoms": 0.228, "formation_energy_eV_per_atom": -2.747, "structure_is_by_analogy": true}, {"formula": "AlPO4", "space_group": "P3_221", "share_of_atoms": 0.158, "formation_energy_eV_per_atom": -2.86, "structure_is_from": "the Materials Project"}, {"formula": "Li3PO4", "space_group": "Pmn2_1", "share_of_atoms": 0.14, "formation_energy_eV_per_atom": -2.588, "structure_is_from": "the Materials Project"}], "energy_above_that_mixture_meV_per_atom": 14}, "notes_on_the_results": {"notes": ["Through its 8 O, Na shares faces with 1 Al and 1 Ti, edges with 2 Li and 2 P, and corners with 1 Al, 1 Ti and 4 P. Through its 6 O, Li shares a face with 1 Al, edges with 2 Na, 1 Al and 2 P, and corners with 2 Li (Li–O–Li 165°), 1 Ti and 2 P. Through its 6 O, Al shares faces with 1 Na and 1 Li, an edge with 1 Li, and corners with 1 Na and 6 P. Through its 6 O, Ti shares a face with 1 Na, and corners with 1 Na, 1 Li and 6 P. Through its 4 O, each P shares edges with 0 to 2 Na and 0 to 2 Li, and corners with 0 to 2 Na, 0 to 1 Li, 2 Al and 2 Ti.", "The formation energy is relative to bcc Na, bcc Li, fcc Al, ω-Ti (lower in r²SCAN than its usual form), black P (measured enthalpies usually start from red P or else from white P, which lies higher) and O₂ molecules.", "No moments survive from a start with parallel spins.", "The band gap is indirect, from Γ to the zone-boundary point k = (0, 0, 0.5). The least direct gap lies at a point near k = (0.01, 0, −0.32). Here k is in the reciprocal axes of the conventional cell."]}, "run_times": {"relaxation_and_ground_state": ["The learned potential PET-MAD, first guess at the structure, which DFT may not use (38 atoms): 26 s on 4 vCPUs (AMD EPYC).", "r²SCAN single point, 2 runs (38 atoms): 21 s (96 k-points) and 26 s (24 k-points, spin-polarised) on 16 vCPUs (Intel Xeon).", "r²SCAN relaxation (38 atoms, 24 k-points, 10 steps): 34 s on 16 vCPUs (Intel Xeon).", "r²SCAN single point with band energies, 3 runs (38 atoms, 24 k-points): from 18 s (bands at 22 k-points) to 44 s (bands at 74 k-points) on 16 vCPUs (Intel Xeon), summing to 1.7 min.", "Together these used 50 vCPU-minutes."]}}